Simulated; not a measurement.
{"reaction": "[Ge(OH)₅]⁻ + C₆H₈O₇ ⇌ [Ge(C₆H₅O₇)(OH)₂(H₂O)]⁻ + 2 H₂O", "what": "Exchange of hydroxide, oxide or water for C₆H₈O₇, to give Ge(IV) with 1 × citrate, at a net charge of −1", "ligand": {"name": "citrate", "as_a_neutral_molecule": "C₆H₈O₇", "SMILES_without_its_movable_protons,_and_with_its_donors_numbered": "[O-:1]C(CC([O-:4])=[O:5])(CC([O-:6])=[O:7])C([O-:2])=[O:3]"}, "about": "An equilibrium in water at 25 °C and infinite dilution, of the sort that decides what wet etches, cleans and polishes dissolve and keep in solution. A complex here has one central atom, and is given in its lowest form found, with whatever number of bound waters that has. Ions and ligands are crossed to fill series, so many of these species would really precipitate, polymerise or react further, or form too slowly to be seen, and none of that is considered.", "series": ["Exchange of hydroxide, oxide or water for C₆H₈O₇, to give M(IV) with 1 × citrate, at a net charge of −1", "Exchange of hydroxide, oxide or water for L, with a charge of 0, to give Ge(IV) with 1 × L, at a net charge of −1", "Exchange of hydroxide, oxide or water for C₆H₈O₇, to give Ge(IV) with n × citrate, at a net charge of −1", "Exchange of hydroxide, oxide or water for C₆H₈O₇, to give Ge(IV) with 1 × citrate, at a net charge of q"], "method": {"solvent": "There are two models of the water, both inside a continuum. The fuller one gives each solute 12 explicit outer waters, beyond any that are bound to its centre. The other has no outer waters. The continuum has no hydrogen bonds, and hydrates small or highly charged ions too weakly, so without outer waters a reaction that neutralises charge is often too favourable by many powers of ten.", "structures": "The learned potential OrbMol-v2, with a cheap continuum and corrections from DFT, searched the number of bound waters, the donors, the protons' places, the shape and the conformation. The lowest forms were then relaxed in B3LYP-D4 by PySCF, in C-PCM water with SMD's radii, with def2-SVP on H to F, def2-TZVP on heavier atoms (less the main groups' f functions), and diffuse functions on N, chalcogens and halogens. They were ranked by their free energy in ωB97M-V, the main method, less 8 kJ/mol for each bound water, which is our estimate of its gain from outer waters. The lowest was given outer waters, as were any close second and any likely form with one or two more bound waters, which may last only among outer ones. The lowest of those was then taken, by that method and the potential's vibrations, or by DFT's own where those were in doubt. It's used in every method. The model with no outer waters uses the form from which that cluster was begun, which needn't be its own lowest. Except under its clusters, a species is described below as it is with no outer waters.", "outer_waters": "The learned potential searched about 250 arrangements of the outer waters on that form, and B3LYP-D4 relaxed the whole of the likeliest cluster in which the solute keeps its protons and ligands. Its vibrations are from one-sided differences of DFT's forces, less the potential's estimate of their anharmonic error. A solute X has the chemical potential of X(H₂O)₁₂, less that of (H₂O)₁₂ at a twelfth of the liquid's concentration. One minimum so stands for the liquid's many arrangements. Bound waters may come off as it relaxes, which leaves more than 12 outer ones, and those further ones are subtracted at water's own chemical potential. The solute's conformation isn't searched again among the waters, so it may keep an inner hydrogen bond that they would really open. A free ligand, or an ion with only water's ligands, usually has the mean of two or three independent searches. Any CCSD(T) value with outer waters is ωB97M-V's, plus what CCSD(T) changes in the reaction without them, in which each proton is for this counted as H₃O⁺ less H₂O. There is none if a species has another form among the waters.", "free_energies": "All methods share the terms for nuclear motion: a rigid rotor with B3LYP-D4's unscaled harmonic vibrations, from differences of its forces, with Grimme's free-rotor entropy for modes under about 100 cm⁻¹. Small imaginary wavenumbers, which waters' nearly free turns often give, count as real. The terms include the spin's multiplicity and the symmetry number, which for a complex and its clusters is that of its donors on the nearest ideal polyhedron, halved if it's chiral and its ligand isn't. A linear complex has the whole molecule's, if that is larger. Other forms, conformers and orbital degeneracy aren't counted. Solutes are at 1 mol/L, and water is the pure liquid.", "open_forms": "Where one of the free ligand's lowest forms was closed by a hydrogen bond from an acidic OH, its open conformers were searched too, and the lowest was also given outer waters, unless it lay far higher.", "energies": "Final energies are single points by PySCF, in the def2-TZVPD basis with density fitting, in SMD's continuum of water at 25 °C, with SMD18's radii for Br and I and at least 2 Å for each metal. Elements past Kr have def2's scalar-relativistic core potentials, and there is no other relativity, no spin–orbit coupling and no counterpoise correction. The second continuum is C-PCM, with 1.2 times the van der Waals radii (1.32 Å for H, and at least 2.4 Å for metals) and no surface tensions. The values in a vacuum are on the same structures. There most ions with two or more negative charges don't bind their last electrons, which only the basis holds in.", "water": "With outer waters, a water molecule's chemical potential is the step from (H₂O)₁₂ to (H₂O)₁₃, by the means of about 16 searches of each. Without them, it's that of one molecule in the continuum, at 55.34 mol/L.", "properties": "Charges, spins and Wiberg's bond orders are of ωB97M-V's orbitals in SMD, in intrinsic atomic orbitals that are built on the free atoms' Hartree–Fock orbitals. The frontier levels are that calculation's too, where the lowest empty one is often a diffuse state, and the dipole is about the centre of mass.", "tests": "Of 464 species that were searched again with twice the starts, 13 came out over 14 kJ/mol lower with outer waters, which is 2.5 powers of ten in a constant, and 13 as much higher. The largest fall was 25 kJ/mol. Of 925 searches of outer waters on ions that had several, 1 ended over 25 kJ/mol above their middle one, or the lower of two. Such a stray is left out, but wouldn't be noticed in a complex with a ligand, which nearly always has only one. In 189 reactions with no outer waters, ωB97M-V/def2-QZVPPD was 2.9 kJ/mol from the main method on average (4.2% of their free energies' mean size). In 189 reactions with no outer waters, ωB97M-V by Psi4 was 0.9 kJ/mol from the main method on average (1.3% of their free energies' mean size).", "runs": "The runs below include those on rival forms, whose warnings needn't apply to the forms that are used."}, "results": [{"model": "with 12 outer waters", "equation": "[Ge(OH)₅]⁻ + C₆H₈O₇ ⇌ [Ge(C₆H₅O₇)(OH)₂(H₂O)]⁻ + 2 H₂O", "known_error": "We found too few measured constants of this sort to check it. As a rough guide, this is the check of our binding constants. Against 553 binding constants that were measured, or follow from measured constants, ωB97M-V's values with 12 outer waters were 2.5 powers of ten off on average (50% of their mean size), with a mean error of +1.8.", "scatter": "Independent searches of one solute's outer waters scatter by about 6 kJ/mol, which here is a standard deviation of about 1.3 in the value.", "log₁₀ K of exchange": {"ωB97M-V": 12.0, "PBE0-D3(BJ)": 13.3, "r²SCAN-D4": 11.3}, "agreement": "The 3 methods agree in sign, and span 2.0, or 17% of ωB97M-V's value. They share the structures and the model of the water, whose errors aren't in that spread."}, {"model": "with no outer waters", "equation": "[Ge(OH)₅]⁻ + C₆H₈O₇ ⇌ [Ge(C₆H₅O₇)(OH)₂(H₂O)]⁻ + 2 H₂O", "known_error": "We found too few measured constants of this sort to check it. As a rough guide, this is the check of our binding constants. Against 553 binding constants that were measured, or follow from measured constants, ωB97M-V's values with no outer waters were 9.3 powers of ten off on average (185% of their mean size), with a mean error of +9.3.", "log₁₀ K of exchange": {"ωB97M-V": 12.5, "PBE0-D3(BJ)": 13.2, "r²SCAN-D4": 13.0, "LC-ωPBE-D3(BJ)": 13.7}, "agreement": "The 4 methods agree in sign, and span 1.2, or 10% of ωB97M-V's value. They share the structures and the model of the water, whose errors aren't in that spread.", "in_another_continuum": {"ωB97M-V in C-PCM": 13.8}}], "free_energy's_parts_kJ_per_mol": {"ωB97M-V energy in a vacuum": -98.5, "ωB97M-V SMD solvation": 38.0, "B3LYP-D4 nuclear motion, with spin and symmetry": -11.1, "total with no outer waters": -71.5, "ωB97M-V change to the model with outer waters": 3.3, "total with 12 outer waters": -68.2}, "species": [{"species": "[Ge(OH)₅]⁻", "spin": "singlet", "coordination_number": 5, "shape": "trigonal bipyramidal", "bonds_to_the_centre": [{"donor": "OH", "B3LYP-D4_lengths_Å": [1.829, 1.829, 1.833, 1.875, 1.911], "ωB97M-V_bond_orders": [0.68, 0.67, 0.67, 0.6, 0.57]}], "ωB97M-V_charges_e": {"Ge": 1.7, "OH, on average": -0.54}, "most_positive_proton": {"on": "O", "ωB97M-V_charge_e": 0.395, "B3LYP-D4_bond_length_Å": 0.97}, "ωB97M-V_levels_eV": {"highest filled": -10.426, "lowest empty": 0.683}, "ωB97M-V_dipole_D": 5.75, "ωB97M-V_SMD_solvation_energy_kJ_per_mol": -310.9, "B3LYP-D4_zero_point_energy_kJ_per_mol": 178.2, "B3LYP-D4_symmetric_stretch_of_the_bonds_to_the_centre_cm⁻¹": 607, "symmetry_number": 6, "searched": {"relaxations by the learned potential": 264, "constitutions ranked by DFT": 7, "forms that DFT began to relax": 7}, "other_forms": [{"form": "[GeO(OH)₃]⁻", "spin": "singlet", "shape": "tetrahedral", "donors": {"OH": 3, "O": 1}, "free_energy_above_it_with_no_outer_waters_kJ_per_mol": {"ωB97M-V": 12.7, "PBE0-D3(BJ)": 8.2, "r²SCAN-D4": 15.8, "LC-ωPBE-D3(BJ)": 8.3}}], "its_clusters_with_outer_waters": [{"hydrogen_bonds_given_to_the_outer_waters": 5, "hydrogen_bonds_taken_from_them": 7, "ωB97M-V_charge_on_them_e": -0.33, "B3LYP-D4_bonds_to_the_centre_Å": {"OH": [1.814, 1.826, 1.83, 1.887, 1.918]}, "ωB97M-V_chemical_potential_less_that_with_no_outer_waters_kJ_per_mol": -2.9}, {"hydrogen_bonds_given_to_the_outer_waters": 3, "hydrogen_bonds_taken_from_them": 6, "ωB97M-V_charge_on_them_e": -0.33, "B3LYP-D4_bonds_to_the_centre_Å": {"OH": [1.812, 1.829, 1.837, 1.879, 1.902]}, "ωB97M-V_chemical_potential_less_that_with_no_outer_waters_kJ_per_mol": -7.5}, {"hydrogen_bonds_given_to_the_outer_waters": 5, "hydrogen_bonds_taken_from_them": 6, "ωB97M-V_charge_on_them_e": -0.28, "B3LYP-D4_bonds_to_the_centre_Å": {"OH": [1.824, 1.827, 1.827, 1.871, 1.932]}, "ωB97M-V_chemical_potential_less_that_with_no_outer_waters_kJ_per_mol": 8.0}]}, {"species": "C₆H₈O₇", "spin": "singlet", "the_ligands'_movable_protons_are_on": {"alcohol O": 1, "carboxyl O (like atom 4)": 2, "carboxyl O (like atom 2)": 1}, "most_positive_proton": {"on": "O", "ωB97M-V_charge_e": 0.437, "B3LYP-D4_bond_length_Å": 0.977}, "ωB97M-V_most_negative_donor's_charge_e": -0.63, "ωB97M-V_levels_eV": {"highest filled": -10.718, "lowest empty": 0.805}, "ωB97M-V_dipole_D": 6.27, "ωB97M-V_SMD_solvation_energy_kJ_per_mol": -93.7, "B3LYP-D4_zero_point_energy_kJ_per_mol": 398.0, "symmetry_number": 1, "searched": {"relaxations by the learned potential": 528, "constitutions ranked by DFT": 5, "forms that DFT began to relax": 12}, "other_forms": [{"form": "C₆H₈O₇", "spin": "singlet", "the_ligands'_movable_protons_are_on": {"alcohol O": 1, "carboxyl O (like atom 4)": 2, "carboxyl O (like atom 2)": 1}, "conformation": "closed by a hydrogen bond from an acidic OH to another of its oxygens", "free_energy_above_it_with_no_outer_waters_kJ_per_mol": {"ωB97M-V": 4.2, "PBE0-D3(BJ)": 1.1, "r²SCAN-D4": 2.1, "LC-ωPBE-D3(BJ)": 2.2}}], "forms_compared_with_outer_waters": {"about": "Each is from its own search, and as DFT left it. Their free energies are by ωB97M-V and the learned potential's vibrations, and are unsure by about 10 kJ/mol. ", "forms": [{"form": "C₆H₈O₇", "spin": "singlet", "the_ligands'_movable_protons_are_on": {"alcohol O": 1, "carboxyl O (like atom 4)": 2, "carboxyl O (like atom 2)": 1}, "free_energy_kJ_per_mol": 0}, {"form": "C₆H₈O₇", "spin": "singlet", "the_ligands'_movable_protons_are_on": {"alcohol O": 1, "carboxyl O (like atom 4)": 2, "carboxyl O (like atom 2)": 1}, "conformation": "closed by a hydrogen bond from an acidic OH to another of its oxygens", "free_energy_kJ_per_mol": 3}]}, "its_clusters_with_outer_waters": [{"hydrogen_bonds_given_to_the_outer_waters": 3, "hydrogen_bonds_taken_from_them": 6, "ωB97M-V_charge_on_them_e": 0.13, "ωB97M-V_chemical_potential_less_that_with_no_outer_waters_kJ_per_mol": -11.0}, {"hydrogen_bonds_given_to_the_outer_waters": 3, "hydrogen_bonds_taken_from_them": 5, "ωB97M-V_charge_on_them_e": 0.15, "ωB97M-V_chemical_potential_less_that_with_no_outer_waters_kJ_per_mol": -15.3}, {"hydrogen_bonds_given_to_the_outer_waters": 3, "hydrogen_bonds_taken_from_them": 6, "ωB97M-V_charge_on_them_e": 0.14, "ωB97M-V_chemical_potential_less_that_with_no_outer_waters_kJ_per_mol": -0.6}]}, {"species": "[Ge(C₆H₅O₇)(OH)₂(H₂O)]⁻", "spin": "singlet", "coordination_number": 6, "shape": "octahedral", "opposite_each_other": ["H₂O and carboxyl O (like atom 4) of C₆H₅O₇", "OH and alcohol O of C₆H₅O₇", "OH and carboxyl O (like atom 2) of C₆H₅O₇"], "bonds_to_the_centre": [{"donor": "alcohol O of C₆H₅O₇", "B3LYP-D4_lengths_Å": [1.88], "ωB97M-V_bond_orders": [0.55]}, {"donor": "carboxyl O (like atom 4) of C₆H₅O₇", "B3LYP-D4_lengths_Å": [1.934], "ωB97M-V_bond_orders": [0.48]}, {"donor": "carboxyl O (like atom 2) of C₆H₅O₇", "B3LYP-D4_lengths_Å": [1.97], "ωB97M-V_bond_orders": [0.45]}, {"donor": "OH", "B3LYP-D4_lengths_Å": [1.817, 1.82], "ωB97M-V_bond_orders": [0.69, 0.68]}, {"donor": "H₂O", "B3LYP-D4_lengths_Å": [2.144], "ωB97M-V_bond_orders": [0.3]}], "ωB97M-V_charges_e": {"Ge": 1.69, "C₆H₅O₇": -1.89, "OH, on average": -0.5, "H₂O": 0.21}, "the_ligands'_movable_protons_are_on": {"carboxyl O (like atom 4)": 1}, "most_positive_proton": {"on": "O", "ωB97M-V_charge_e": 0.442, "B3LYP-D4_bond_length_Å": 0.973}, "ωB97M-V_levels_eV": {"highest filled": -9.955, "lowest empty": 0.695}, "ωB97M-V_dipole_D": 9.49, "ωB97M-V_SMD_solvation_energy_kJ_per_mol": -305.0, "B3LYP-D4_zero_point_energy_kJ_per_mol": 451.6, "symmetry_number": 0.5, "searched": {"relaxations by the learned potential": 308, "constitutions ranked by DFT": 32, "forms that DFT began to relax": 9}, "other_forms": [{"form": "[Ge(C₆H₆O₇)(OH)₃]⁻", "spin": "singlet", "shape": "trigonal bipyramidal", "donors": {"alcohol O of C₆H₆O₇": 1, "carboxyl O (like atom 2) of C₆H₆O₇": 1, "OH": 3}, "the_ligands'_movable_protons_are_on": {"carboxyl O (like atom 4)": 2}, "free_energy_above_it_with_no_outer_waters_kJ_per_mol": {"ωB97M-V": 2.3, "PBE0-D3(BJ)": 5.2, "r²SCAN-D4": 7.9, "LC-ωPBE-D3(BJ)": 3.5}}, {"form": "[Ge(C₆H₅O₇)(OH)₂]⁻", "spin": "singlet", "shape": "square pyramidal", "donors": {"alcohol O of C₆H₅O₇": 1, "carboxyl O (like atom 4) of C₆H₅O₇": 1, "carboxyl O (like atom 2) of C₆H₅O₇": 1, "OH": 2}, "the_ligands'_movable_protons_are_on": {"carboxyl O (like atom 4)": 1}, "free_energy_above_it_with_no_outer_waters_kJ_per_mol": {"ωB97M-V": 10.8, "PBE0-D3(BJ)": 5.1, "r²SCAN-D4": 12.6, "LC-ωPBE-D3(BJ)": 5.6}}], "B3LYP-D4_harmonic_wavenumbers_cm⁻¹": "60 65 78 86 115 129 153 172 187 191 214 218 228 239 260 262 274 275 290 302 317 348 363 422 448 532 549 552 575 596 623 629 646 684 685 731 755 828 863 903 905 920 927 940 953 957 1074 1100 1178 1205 1272 1296 1314 1347 1357 1369 1392 1400 1453 1582 1660 1709 1752 3060 3062 3068 3125 3159 3723 3798 3799 3799", "B3LYP-D4_atoms_Å": "Ge 0.000 0.000 0.000; O 0.555 0.347 1.763; C 0.801 1.736 1.925; C -0.533 2.477 2.112; C -1.614 2.211 1.071; O -1.466 1.244 0.207; O -2.632 2.904 1.075; C 1.702 1.954 3.149; C 2.994 1.159 3.152; O 4.032 1.577 3.638; O 2.937 -0.062 2.633; C 1.480 2.237 0.623; O 2.164 3.255 0.583; O 1.221 1.492 -0.407; H -0.372 3.564 2.164; H -0.959 2.170 3.082; H 1.942 3.017 3.268; H 1.141 1.635 4.043; O -0.914 -1.514 0.430; O -0.228 -0.163 -1.795; O 1.775 -1.196 -0.128; H 2.019 -0.203 2.245; H -0.938 -1.636 1.391; H 2.573 -0.667 -0.308; H -0.827 -0.902 -1.982; H 1.729 -1.851 -0.845", "forms_compared_with_outer_waters": {"about": "Each is from its own search, and as DFT left it. Their free energies are by ωB97M-V and the learned potential's vibrations, and are unsure by about 10 kJ/mol. ", "forms": [{"form": "[Ge(C₆H₅O₇)(OH)₂(H₂O)]⁻", "spin": "singlet", "shape": "octahedral", "donors": {"alcohol O of C₆H₅O₇": 1, "carboxyl O (like atom 4) of C₆H₅O₇": 1, "carboxyl O (like atom 2) of C₆H₅O₇": 1, "OH": 2, "H₂O": 1}, "the_ligands'_movable_protons_are_on": {"carboxyl O (like atom 4)": 1}, "free_energy_kJ_per_mol": 0}, {"form": "[Ge(C₆H₆O₇)(OH)₃]⁻", "spin": "singlet", "shape": "trigonal bipyramidal", "donors": {"alcohol O of C₆H₆O₇": 1, "carboxyl O (like atom 2) of C₆H₆O₇": 1, "OH": 3}, "the_ligands'_movable_protons_are_on": {"carboxyl O (like atom 4)": 2}, "free_energy_kJ_per_mol": 10}]}, "its_clusters_with_outer_waters": [{"hydrogen_bonds_given_to_the_outer_waters": 3, "hydrogen_bonds_taken_from_them": 8, "ωB97M-V_charge_on_them_e": -0.26, "B3LYP-D4_bonds_to_the_centre_Å": {"alcohol O of C₆H₅O₇": [1.902], "carboxyl O (like atom 2) of C₆H₅O₇": [1.962], "carboxyl O (like atom 4) of C₆H₅O₇": [1.981], "OH": [1.825, 1.842], "H₂O": [1.956]}, "ωB97M-V_chemical_potential_less_that_with_no_outer_waters_kJ_per_mol": -24.6}], "the_first_cluster's_B3LYP-D4_atoms_Å": "Ge 0.000 0.000 0.000; O 0.493 -0.132 1.832; C 0.775 1.153 2.369; C -0.539 1.861 2.737; C -1.603 1.890 1.654; O -1.457 1.219 0.564; O -2.632 2.563 1.851; C 1.659 1.003 3.614; C 2.926 0.194 3.418; O 3.968 0.428 4.004; O 2.839 -0.847 2.590; C 1.491 1.953 1.253; O 2.235 2.904 1.496; O 1.218 1.537 0.061; H -0.348 2.896 3.058; H -0.985 1.338 3.597; H 1.927 1.985 4.019; H 1.071 0.473 4.382; O -1.089 -1.464 0.041; O -0.357 0.432 -1.755; O 1.573 -1.060 -0.479; H 1.932 -0.844 2.153; H -1.321 -1.722 0.956; H 2.450 -0.571 -0.648; H -1.287 0.248 -1.959; H 1.464 -1.772 -1.180; O -1.435 -1.761 2.880; H -0.678 -1.151 2.726; H -1.040 -2.558 3.265; O 0.214 2.982 -2.594; H -0.012 2.071 -2.280; H -0.277 3.089 -3.422; O -1.323 -3.352 -1.843; H -1.583 -4.182 -1.416; H -1.296 -2.676 -1.113; O 3.893 0.006 -0.898; H 4.463 -0.492 -0.264; H 4.015 0.970 -0.693; O 1.023 -0.630 -3.896; H 0.539 -0.203 -3.150; H 1.179 -1.535 -3.556; O 5.186 -1.420 1.056; H 4.421 -1.360 1.663; H 5.270 -2.363 0.849; O 3.570 0.389 -3.657; H 3.799 0.136 -2.738; H 2.660 0.021 -3.786; O 2.964 3.029 -3.014; H 3.177 2.114 -3.318; H 1.987 3.024 -2.879; O 4.175 2.708 -0.561; H 3.723 2.917 -1.417; H 3.515 2.923 0.131; O 1.277 -2.930 -2.327; H 1.853 -3.706 -2.261; H 0.344 -3.249 -2.191; O -4.548 2.432 -0.151; H -4.159 1.902 -0.863; H -3.847 2.460 0.542; O -2.982 4.008 4.188; H -3.861 4.406 4.106; H -2.862 3.495 3.355"}], "run_times": ["a search by a learned potential (OrbMol-v2, with a cheap continuum), with single points by B3LYP-D4 in C-PCM water in PySCF, 2 runs (3 to 11 atoms): 18 to 78 s each on 8 vCPUs (AMD EPYC, Intel Xeon).", "relaxation of the likeliest forms by B3LYP-D4 in C-PCM water, in PySCF, 2 runs (3 to 11 atoms): 17 to 216 s each on 4 vCPUs (AMD EPYC).", "a search by a learned potential (OrbMol-v2, with a cheap continuum), with single points and forces by B3LYP-D4 in C-PCM water in PySCF (14 atoms): 85 s on 8 vCPUs (Intel Xeon).", "relaxation of the likeliest forms by B3LYP-D4 in C-PCM water, in PySCF, 3 runs (14 to 21 atoms): 85 to 549 s each on 8 vCPUs (AMD EPYC, Intel Xeon).", "vibrations by B3LYP-D4 in C-PCM water, in PySCF, 3 runs (3 to 11 atoms): 5 to 200 s each on 4 vCPUs (AMD EPYC).", "def2-TZVPD single points in PySCF, in four functionals in SMD water, and in ωB97M-V also in C-PCM and a vacuum, 12 runs (3 to 21 atoms): 11 to 1,113 s each on 4 vCPUs (AMD EPYC, Intel Xeon).", "a search for forms with more bound waters by a learned potential (OrbMol-v2, with a cheap continuum), with single points by B3LYP-D4 in C-PCM water in PySCF (14 atoms): 29 s on 8 vCPUs (AMD EPYC).", "a search of outer waters by a learned potential (OrbMol-v2, with a cheap continuum), 11 runs (47 to 62 atoms): 656 to 1,909 s each on 32 vCPUs (AMD EPYC, Intel Xeon).", "relaxation with outer waters by B3LYP-D4 in C-PCM water, in PySCF, 9 runs (47 to 57 atoms): 436 to 1,266 s each on 16 vCPUs (AMD EPYC, Intel Xeon).", "vibrations with outer waters by B3LYP-D4 in C-PCM water, in PySCF, 19 runs (47 to 62 atoms): 1,013 to 3,966 s each on 32 vCPUs (AMD EPYC, Intel Xeon).", "def2-TZVPD single points in PySCF, in three functionals in SMD water, 3 runs (47 atoms): 666 to 766 s each on 16 vCPUs (AMD EPYC).", "a search by a learned potential (OrbMol-v2, with a cheap continuum), with single points by B3LYP-D4 in C-PCM water in PySCF (21 atoms): 308 s on 16 vCPUs (AMD EPYC).", "a search by a learned potential (OrbMol-v2, with a cheap continuum), with single points and forces by B3LYP-D4 in C-PCM water in PySCF, 2 runs (21 to 32 atoms): 368 to 770 s each on 16 vCPUs (AMD EPYC, Intel Xeon).", "vibrations by B3LYP-D4 in C-PCM water, in PySCF, 5 runs (21 to 26 atoms): 385 to 1,325 s each on 16 vCPUs (AMD EPYC).", "def2-TZVPD single points in PySCF, in three functionals in SMD water, 8 runs (57 to 62 atoms): 830 to 1,597 s each on 32 vCPUs (AMD EPYC, Intel Xeon).", "relaxation of the likeliest forms by B3LYP-D4 in C-PCM water, in PySCF (29 atoms): 1,085 s on 16 vCPUs (AMD EPYC).", "def2-TZVPD single points in PySCF, in four functionals in SMD water, and in ωB97M-V also in C-PCM and a vacuum, 4 runs (23 to 29 atoms): 662 to 1,429 s each on 8 vCPUs (AMD EPYC, Intel Xeon).", "relaxation with outer waters by B3LYP-D4 in C-PCM water, in PySCF, 2 runs (62 atoms): 1,490 to 1,503 s each on 32 vCPUs (AMD EPYC, Intel Xeon)."]}